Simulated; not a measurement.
{"formula": "LaV2Al20", "space_group": "Fd-3m", "property": "relaxed structure and ground state", "method": {"name": "r²SCAN+D3", "program": "dft", "in_general": "The crystal is relaxed with density functional theory in a plane-wave PAW code, using r²SCAN+D3, with spin. That is r²SCAN, a meta-GGA functional, with the D3(BJ) correction for dispersion forces. DFT starts from a learned potential's guess (PET-MAD or PET-OMat) where that lies near the starting structure, and from the starting structure too where the guess goes far. A few collinear magnetic orders are tried wherever a moment survives, and the relaxation keeps the starting symmetry unless such an order lowers it. All this is at 0 K, for perfectly ordered crystals, without zero-point energy, spin–orbit coupling or a Hubbard U. D3 adds an attraction between pairs of atoms, whose strength goes by their elements and their numbers of neighbours. It is used with Becke–Johnson damping and without its three-body term. D4 has one, but its pair terms differ too, since they depend on charges and have other fitted numbers. In the binding between layers, chains or molecules, that difference outweighed the triples in about half of 38 crystals that we compared. For some elements the pairs' strength can change abruptly with the number of neighbours, which put steps of up to 75 meV per atom in the energies of their measured crystals as we scaled the cells. Such steps turned up with Cr, Mn, Fe, Co, Ni, Ge, Mo, Tc, Ru, Pd, In, Sn, W, Re, Tl and Pb, though seldom with some of them."}, "structure": {"origin_choice": 2, "cell": {"a": 14.404}, "sites": [["La", "8a", 0.125, 0.125, 0.125], ["V", "16d", 0.5, 0.5, 0.5], ["Al", "16c", 0, 0, 0], ["Al", "48f", 0.4875, 0.125, 0.125], ["Al", "96g", 0.0584, 0.0584, 0.3268]], "relaxed_in": "r²SCAN+D3", "starting_structure": "a measured one from the Crystallography Open Database", "before_relaxation": {"space_group": "Fd-3m", "origin_choice": 2, "cell": {"a": 14.623}, "sites": [["La", "8a", 0.125, 0.125, 0.125], ["V", "16d", 0.5, 0.5, 0.5], ["Al", "16c", 0, 0, 0], ["Al", "48f", 0.4871, 0.125, 0.125], ["Al", "96g", 0.0586, 0.0586, 0.3264]]}}, "values": {"volume_Å3_per_atom": 16.24, "density_g_per_cm3": 3.47, "formation_energy_eV_per_atom": -0.219, "band_gap_eV": 0.0, "magnetic_order": "none"}, "measured": ["Measured at 293 K: a = 14.623 Å (Kangas et al., Journal of Solid State Chemistry, 2012; COD 1562867). The relaxed volume is 4.4% smaller. In the measured cell, the relaxed fractional coordinates put every atom within 0.01 Å of its measured place."], "notes_on_the_results": {"notes": ["Relaxed LaV₂Al₂₀: space group Fd-3m, 46 atoms in the primitive cell, 16.24 Å³ per atom, 3.47 g/cm³", "Neighbours: La has 16 Al (4 at 3.12 and 12 at 3.21 Å). V has 12 Al (6 at 2.55 and 6 at 2.76 Å) [icosahedron]. Al1 has 12 Al at 3.09 Å and 2 La at 3.12 Å. Al2 has 2 V at 2.55 Å and 10 Al (2 at 2.68, 4 at 2.80 and 4 at 2.81 Å). Al3 has 10 Al at 2.68 to 3.09 Å, 1 V at 2.76 Å and 1 La at 3.21 Å.", "Formation energy: −0.219 eV per atom, from double hcp La (space group P6_3/mmc), bcc V (space group Im-3m) and fcc Al (space group Fm-3m).", "Magnetism: no moments. No lower state came from starting with parallel or opposed spins.", "Band gap (r²SCAN+D3): none, so it is a metal. The density of states at the Fermi level, averaged over about 0.1 eV, is 0.35 per eV per atom."]}, "run_times": {"this_calculation": ["The learned potential PET-OMat, first guess at the structure, which DFT may not use (46 atoms): 14 s on 4 vCPUs (AMD EPYC).", "r²SCAN+D3 single point (46 atoms, 16 k-points, spin-polarised): 18 s on 4 vCPUs (AMD EPYC).", "r²SCAN+D3 single point, 6 runs: from 7 s (46 atoms, 4×4×4 k-mesh, light settings) to 41 s (92 atoms, 32 k-points, spin-polarised, light settings) on 16 vCPUs, summing to 1.7 min.", "r²SCAN+D3 relaxation (46 atoms, 4×4×4 k-mesh, 5 steps): 9 s on 16 vCPUs (AMD EPYC).", "r²SCAN+D3 single point with band energies (46 atoms, 4×4×4 k-mesh, bands at 32 k-points): 14 s on 16 vCPUs (AMD EPYC).", "s-dftd3, D3 dispersion energies at several volumes (46 atoms): 1 s on 4 vCPUs (AMD EPYC).", "Together these used 36 vCPU-minutes."]}}